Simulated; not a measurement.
{"title": "The resistivity that Al3Nb's own point defects add", "method": "Plane-wave PAW DFT, at 570 eV with a Fermi–Dirac smearing of 0.1 eV. In a small cell of 64 sites, r²SCAN relaxed each defect from one or more shaken starts with no symmetry, and the lowest end was searched for lower electronic and magnetic states in each functional but LAK, which is run without spin, and only where r²SCAN finds no moment. A moment that gains under 0.01 eV is dropped. That form, and up to two within 0.2 eV of it, were then relaxed with their symmetry held in a large cell of 256 sites at the crystal's own lattice, which chose between them. The resistivity is that of a lone defect in the infinite metal, to all orders in the large cell's self-consistent potential (on 5×5×5 k-points), and is averaged over its equivalent sites and orientations. One at.% is one defect for each 100 of the crystal's atoms. The final runs, which give the resistivities, moments and energies (but for those of the next lowest ends), have a smearing of 0.03 eV instead, unless a doubt says otherwise. They start from the structures and moments that were found with 0.1 eV, and have no spin where there were no moments. For each self-interstitial (Al and Nb), one further start was the lowest form of our separate search, in which a learned potential proposed forms and DFT relaxed them. Its end was ranked in the large cell too, and is taken if it's lower by about 0.02 eV or more. For Nb that start was instead the lowest form of an extra Ti in Al3Ti, which has the same structure. PBEsol, RPBE and LAK take the same structure, scaled to their own volume of the crystal. It's the cold, dilute limit, with no phonons, clusters or Kondo effect, and with no spin–orbit coupling unless that is named.", "our tests": "In our r²SCAN tests on about ten symmetric defects in six good metals, a denser mesh or a smearing of 0.04 eV changed the resistivity by at most 2%, and a cell of half the size by at most 4% (or 5% for one very weak scatterer). On 28 impurities' places, about twice as many fresh starts of the same kinds found nothing lower by more than about 0.01 eV, but other kinds of start often did. The functionals' spread is no bound on the error. In the cases that have a smearing of 0.03 eV and a denser mesh, one or three fewer divisions changed about 1,000 resistivities with no moment by a median 0.1%, and none by over 10%. Of those with a moment, they changed 2 of 164 in compounds by over 10%, and 8 of 57 in elements. In nonmagnetic hosts they changed the cells' moments by a median 6%, and about one in six by over 20%. The lab check had a smearing of 0.1 eV.", "lab check": "This method passed its lab check on elemental metals. The main method differed from the measured residual resistivities of 67 solutes and vacancies, in 12 elemental metals, by 30% on average, where our limit for passing is 35%. The 6 vacancies were off by a factor of 1.6 on average (5 too high), and the 12 solutes in cobalt by a factor of 1.6 on average (11 too low). The worst was a magnetic solute, too low by a factor of 4.9 in r²SCAN, but within a quarter in three other functionals. The main method differed from 6 less certain values, among them Ru's only two, by a factor of 2.3 on average. We found no measurement for Rh, Ir or a compound.", "host": {"formula": "Al3Nb", "structure": "D022", "space group": "I4/mmm (139)", "a, b and c in r²SCAN, Å": [3.835, 3.835, 8.579]}, "defects": [{"defect": "Al begun between the sites, with a host atom displaced", "the added resistivity in the dilute limit, in µΩ·cm per at.%, as a mean over directions": {"r²SCAN": 93.4, "PBEsol": 78.7, "RPBE": 76.9, "LAK": 102.0}, "the methods' range, as % of their mean": 29, "that resistivity along each axis, in r²SCAN": {"a": 95.1, "c": 90.0}, "that resistivity from the small cell, in r²SCAN": {"relaxed": 204.0}, "the relaxed defect, in r²SCAN": {"nearest atoms' distances from it, Å (and those of their sites in the perfect crystal)": ["1 Al at 2.31 (1.16)", "4 Al at 2.41 (2.16)", "4 Nb at 2.88 (2.95)"], "largest move of a host atom, Å": 1.15, "swelling of the crystal at a fixed number of sites, Å³, from the stress": 19.2}, "search": {"starts": 5, "of which ended in this form": 3, "next lowest ends, in r²SCAN": [{"eV higher, in the small cell": 3.07, "nearest atoms": {"Al": 4, "Nb": 2}, "shortest distance, Å": 2.24}]}, "doubts": ["Some of these results are doubtful; see the notes after them."], "notes_on_the_results": {"doubts": ["Defects add very much in this crystal, as they do in semimetals. The value is only the slope at vanishing concentration, with the pure, cold crystal's Fermi level. A whole at.% would shift and blur the bands, and may add far less, as it may at room temperature.", "The small cell's value is 118% higher, so the large one's may not have converged.", "A host atom has moved 1.15 Å from its site, so the name says only how the defect began, and the method is less reliable for it.", "Its r²SCAN energy of formation is about 0.9 eV lower than in the small cell, and so may not have converged.", "In r²SCAN, PBEsol, RPBE and LAK the program warns that the defect's disturbance fills the supercell."]}}, {"defect": "Nb as an extra atom that has pushed Al off its site", "the added resistivity in the dilute limit, in µΩ·cm per at.%, as a mean over directions": {"r²SCAN": 347.0, "PBEsol": 351.0, "RPBE": 332.0, "LAK": 346.0}, "the methods' range, as % of their mean": 6, "that resistivity along each axis, in r²SCAN": {"a": 415.0, "c": 211.0}, "that resistivity from the small cell, in r²SCAN": {"relaxed": 424.0}, "the relaxed defect, in r²SCAN": {"nearest atoms' distances from it, Å (and those of their sites in the perfect crystal)": ["1 Nb at 2.77 (2.68)", "2 Nb at 2.81 (2.71)", "1 Nb at 2.82 (2.75)", "1 Al at 2.86 (0.06)", "2 Al at 2.86 (2.83)", "1 Al at 2.86 (2.93)", "2 Al at 2.87 (2.86)", "2 Al at 2.91 (2.89)"], "largest move of a host atom, Å": 2.81, "swelling of the crystal at a fixed number of sites, Å³, from the stress": 25.4}, "search": {"starts": 5, "of which ended in this form": 1, "next lowest ends, in r²SCAN": [{"eV higher, in the large cell": 1.76, "nearest atoms": {"Al": 5, "Nb": 2}, "shortest distance, Å": 2.37}, {"eV higher, in the large cell": 1.85, "nearest atoms": {"Al": 5, "Nb": 1}, "shortest distance, Å": 2.42}, {"eV higher, in the small cell": 3.18, "nearest atoms": {"Nb": 1, "Al": 3}, "shortest distance, Å": 2.12}]}, "doubts": ["Some of these results are doubtful; see the notes after them."], "notes_on_the_results": {"doubts": ["Defects add very much in this crystal, as they do in semimetals. The value is only the slope at vanishing concentration, with the pure, cold crystal's Fermi level. A whole at.% would shift and blur the bands, and may add far less, as it may at room temperature.", "The small cell's value is 22% higher, so the large one's may not have converged.", "A host atom has moved 2.81 Å from its site, so the method is less reliable for it.", "Its r²SCAN energy of formation is about 0.9 eV lower than in the small cell, and so may not have converged.", "Even the large cell's outer half moves by 0.04 Å (rms), where under 0.01 is usual, so the defect's resistivity and energy may depend on the cell.", "In r²SCAN, PBEsol, RPBE and LAK the program warns that the defect's disturbance fills the supercell."]}}, {"defect": "a vacancy on the Al site 2b", "the added resistivity in the dilute limit, in µΩ·cm per at.%, as a mean over directions": {"r²SCAN": 161.0, "PBEsol": 128.0, "RPBE": 131.0, "LAK": 188.0}, "the methods' range, as % of their mean": 39, "that resistivity along each axis, in r²SCAN": {"a": 150.0, "c": 183.0}, "that resistivity from the small cell, in r²SCAN": {"relaxed": 192.0, "with the host's atoms left on their sites": 236.0}, "the relaxed defect, in r²SCAN": {"nearest atoms' distances from the empty site, Å (and those of their sites in the perfect crystal)": ["4 Nb at 2.76 (2.71)", "8 Al at 2.81 (2.88)"], "largest move of a host atom, Å": 0.07, "swelling of the crystal at a fixed number of sites, Å³, from the stress": -2.1}, "search": {"starts": 1}, "doubts": ["Some of these results are doubtful; see the notes after them."], "notes_on_the_results": {"doubts": ["Defects add very much in this crystal, as they do in semimetals. The value is only the slope at vanishing concentration, with the pure, cold crystal's Fermi level. A whole at.% would shift and blur the bands, and may add far less, as it may at room temperature.", "The small cell's value is 19% higher, so the large one's may not have converged."]}}, {"defect": "a vacancy on the Al site 4d", "the added resistivity in the dilute limit, in µΩ·cm per at.%, as a mean over directions": {"r²SCAN": 137.0, "PBEsol": 111.0, "RPBE": 110.0, "LAK": 156.0}, "the methods' range, as % of their mean": 36, "that resistivity along each axis, in r²SCAN": {"a": 78.0, "c": 255.0}, "that resistivity from the small cell, in r²SCAN": {"relaxed": 162.0, "with the host's atoms left on their sites": 128.0}, "the relaxed defect, in r²SCAN": {"nearest atoms' distances from the empty site, Å (and those of their sites in the perfect crystal)": ["4 Al at 2.55 (2.71)", "4 Al at 2.79 (2.88)", "4 Nb at 2.95 (2.88)"], "largest move of a host atom, Å": 0.16, "swelling of the crystal at a fixed number of sites, Å³, from the stress": -2.0}, "search": {"starts": 1}, "doubts": ["Some of these results are doubtful; see the notes after them."], "notes_on_the_results": {"doubts": ["Defects add very much in this crystal, as they do in semimetals. The value is only the slope at vanishing concentration, with the pure, cold crystal's Fermi level. A whole at.% would shift and blur the bands, and may add far less, as it may at room temperature.", "The small cell's value is 18% higher, so the large one's may not have converged."]}}, {"defect": "a vacancy on the Nb site", "the added resistivity in the dilute limit, in µΩ·cm per at.%, as a mean over directions": {"r²SCAN": 98.9, "PBEsol": 92.4, "RPBE": 100.0, "LAK": 117.0}, "the methods' range, as % of their mean": 24, "that resistivity along each axis, in r²SCAN": {"a": 112.0, "c": 73.2}, "that resistivity from the small cell, in r²SCAN": {"relaxed": 99.2, "with the host's atoms left on their sites": 107.0}, "the relaxed defect, in r²SCAN": {"nearest atoms' distances from the empty site, Å (and those of their sites in the perfect crystal)": ["4 Al at 2.59 (2.71)", "8 Al at 2.90 (2.88)"], "largest move of a host atom, Å": 0.13, "swelling of the crystal at a fixed number of sites, Å³, from the stress": -2.8}, "search": {"starts": 1}, "doubts": ["Some of these results are doubtful; see the notes after them."], "notes_on_the_results": {"doubts": ["Defects add very much in this crystal, as they do in semimetals. The value is only the slope at vanishing concentration, with the pure, cold crystal's Fermi level. A whole at.% would shift and blur the bands, and may add far less, as it may at room temperature."]}}, {"defect": "Al on the Nb site", "the added resistivity in the dilute limit, in µΩ·cm per at.%, as a mean over directions": {"r²SCAN": 262.0, "PBEsol": 231.0, "RPBE": 219.0, "LAK": 264.0}, "the methods' range, as % of their mean": 18, "that resistivity along each axis, in r²SCAN": {"a": 303.0, "c": 179.0}, "that resistivity from the small cell, in r²SCAN": {"relaxed": 466.0, "with the host's atoms left on their sites": 472.0}, "the relaxed defect, in r²SCAN": {"nearest atoms' distances from it, Å (and those of their sites in the perfect crystal)": ["4 Al at 2.75 (2.71)", "8 Al at 2.90 (2.88)"], "largest move of a host atom, Å": 0.04, "swelling of the crystal at a fixed number of sites, Å³, from the stress": 2.5, "Bader charge, e": 0.08, "host atoms' median Bader charges, e": {"Nb": -0.6}}, "search": {"starts": 1}, "doubts": ["Some of these results are doubtful; see the notes after them."], "notes_on_the_results": {"doubts": ["Defects add very much in this crystal, as they do in semimetals. The value is only the slope at vanishing concentration, with the pure, cold crystal's Fermi level. A whole at.% would shift and blur the bands, and may add far less, as it may at room temperature.", "The small cell's value is 78% higher, so the large one's may not have converged.", "Its r²SCAN energy of formation is about 0.3 eV lower than in the small cell, and so may not have converged.", "In r²SCAN, PBEsol, RPBE and LAK the program warns that the defect's disturbance fills the supercell."]}}, {"defect": "Nb on the Al site 2b", "the added resistivity in the dilute limit, in µΩ·cm per at.%, as a mean over directions": {"r²SCAN": 139.0, "PBEsol": 149.0, "RPBE": 141.0, "LAK": 123.0}, "the methods' range, as % of their mean": 19, "that resistivity along each axis, in r²SCAN": {"a": 173.0, "c": 71.4}, "that resistivity from the small cell, in r²SCAN": {"relaxed": 163.0, "with the host's atoms left on their sites": 231.0}, "the relaxed defect, in r²SCAN": {"nearest atoms' distances from it, Å (and those of their sites in the perfect crystal)": ["4 Nb at 2.79 (2.71)", "8 Al at 2.88 (2.88)"], "largest move of a host atom, Å": 0.08, "swelling of the crystal at a fixed number of sites, Å³, from the stress": 5.5, "Bader charge, e": 0.19, "host atoms' median Bader charges, e": {"Nb": -0.59}}, "search": {"starts": 1}, "doubts": ["Some of these results are doubtful; see the notes after them."], "notes_on_the_results": {"doubts": ["Defects add very much in this crystal, as they do in semimetals. The value is only the slope at vanishing concentration, with the pure, cold crystal's Fermi level. A whole at.% would shift and blur the bands, and may add far less, as it may at room temperature.", "The small cell's value is 17% higher, so the large one's may not have converged."]}}, {"defect": "Nb on the Al site 4d", "the added resistivity in the dilute limit, in µΩ·cm per at.%, as a mean over directions": {"r²SCAN": 97.7, "PBEsol": 87.9, "RPBE": 88.9, "LAK": 110.0}, "the methods' range, as % of their mean": 23, "that resistivity along each axis, in r²SCAN": {"a": 94.0, "c": 105.0}, "that resistivity from the small cell, in r²SCAN": {"relaxed": 145.0, "with the host's atoms left on their sites": 155.0}, "the relaxed defect, in r²SCAN": {"nearest atoms' distances from it, Å (and those of their sites in the perfect crystal)": ["4 Al at 2.77 (2.71)", "4 Nb at 2.85 (2.88)", "4 Al at 2.88 (2.88)"], "largest move of a host atom, Å": 0.06, "swelling of the crystal at a fixed number of sites, Å³, from the stress": 7.1}, "search": {"starts": 1}, "doubts": ["Some of these results are doubtful; see the notes after them."], "notes_on_the_results": {"doubts": ["Defects add very much in this crystal, as they do in semimetals. The value is only the slope at vanishing concentration, with the pure, cold crystal's Fermi level. A whole at.% would shift and blur the bands, and may add far less, as it may at room temperature.", "The small cell's value is 48% higher, so the large one's may not have converged.", "In r²SCAN and PBEsol the program warns that the defect's disturbance fills the supercell."]}}], "off its composition": {"about": "The host's chemical potentials are those of dilute vacancies and antisites (and of any self-interstitials that were calculated) at a low temperature. An excess is held by the commonest of them, as long as that has under 2% of its sites at 400 °C. Near that limit, or near a switch, several defects share it. In our tests the given value was then up to 45% off at that limit, and up to severalfold or more at a switch. No second phase is allowed for, so a real compound may not get that far off its composition.", "energies of formation at the exact composition, eV": {"Al begun between the sites, with a host atom displaced": {"r²SCAN": 3.46, "PBEsol": 3.55, "RPBE": 3.39}, "Nb as an extra atom that has pushed Al off its site": {"r²SCAN": 5.4, "PBEsol": 5.36, "RPBE": 5.07}, "a vacancy on the Al site 2b": {"r²SCAN": 2.05, "PBEsol": 1.95, "RPBE": 1.71}, "a vacancy on the Al site 4d": {"r²SCAN": 2.51, "PBEsol": 2.33, "RPBE": 2.13}, "a vacancy on the Nb site": {"r²SCAN": 1.82, "PBEsol": 1.7, "RPBE": 1.58}, "Al on the Nb site": {"r²SCAN": 2.68, "PBEsol": 2.44, "RPBE": 2.41}, "Nb on the Al site 2b": {"r²SCAN": 1.82, "PBEsol": 1.69, "RPBE": 1.58}, "Nb on the Al site 4d": {"r²SCAN": 2.35, "PBEsol": 2.21, "RPBE": 2.04}}, "an excess of Al": {"is held by": {"r²SCAN": "a vacancy on the Nb site", "PBEsol": "a vacancy on the Nb site", "RPBE": "a vacancy on the Nb site"}, "added resistivity in the dilute limit, µΩ·cm for each at.% more Al": {"r²SCAN": 132.0, "PBEsol": 123.0, "RPBE": 133.0}, "doubt": "Defects add very much in this crystal, as they do in semimetals. The value is only the slope at vanishing concentration, with the pure, cold crystal's Fermi level. A whole at.% would shift and blur the bands, and may add far less, as it may at room temperature."}, "an excess of Nb": {"is held by": {"r²SCAN": "Nb on the Al site 2b", "PBEsol": "Nb on the Al site 2b", "RPBE": "Nb on the Al site 2b"}, "added resistivity in the dilute limit, µΩ·cm for each at.% more Nb": {"r²SCAN": 139.0, "PBEsol": 149.0, "RPBE": 141.0}, "doubt": "Defects add very much in this crystal, as they do in semimetals. The value is only the slope at vanishing concentration, with the pure, cold crystal's Fermi level. A whole at.% would shift and blur the bands, and may add far less, as it may at room temperature."}}, "series": ["The resistivity of compounds for wiring that are off their composition (those whose own defects typically add over 60 µΩ·cm per at.%)", "The resistivity of self-interstitials in conductors for wiring (those whose own defects typically add over 60 µΩ·cm per at.%)", "The resistivity of vacancies in conductors for wiring (those whose own defects typically add over 60 µΩ·cm per at.%)", "The resistivity of antisites in conductors for wiring (those whose own defects typically add over 60 µΩ·cm per at.%)"], "structures, in r²SCAN": {"crystal": {"primitive vectors, Å": [[-3.8346, 0.0, 0.0], [0.0, 3.8346, 0.0], [1.9173, -1.9173, -4.2896]], "atoms, Å": ["Al -1.9173 1.9173 0", "Al 0 1.9173 -2.1448", "Al -1.9173 0 -2.1448", "Nb 0 0 0"], "supercell, in primitive vectors": [[2, 2, 4], [-1, -5, -2], [3, -1, -2]]}, "Al begun between the sites, with a host atom displaced": {"place in the crystal, Å": [0.0, 0.0, -3.134], "nearest atoms, from there": ["Al 0 0 0", "Al 0 0 -2.309", "Al 0 -2.139 1.111", "Al 0 2.139 1.111", "Al -2.139 0 1.111", "Al 2.139 0 1.111", "Nb -1.864 1.864 -1.154", "Nb -1.864 -1.864 -1.154", "Nb 1.864 1.864 -1.154", "Nb 1.864 -1.864 -1.154", "Nb 0 0 3.101", "Al -3.847 0 -1.154", "Al 0 3.847 -1.154", "Al 3.847 0 -1.154", "Al 0 -3.847 -1.154", "Al -2.139 0 -3.419", "Al 0 2.139 -3.419", "Al 2.139 0 -3.419", "Al 0 -2.139 -3.419", "Al -1.934 -1.934 3.19", "Al -1.934 1.934 3.19", "Al 1.934 -1.934 3.19", "Al 1.934 1.934 3.19"]}, "Nb as an extra atom that has pushed Al off its site": {"place in the crystal, Å": [-7.695, 3.86, -4.334], "nearest atoms, from there": ["Nb 0 0 0", "Nb -1.959 1.959 0.032", "Nb 2 1.972 0.015", "Nb -1.972 -2 0.015", "Nb 1.991 -1.991 0.078", "Al 1.986 0.214 2.042", "Al -0.214 -1.986 2.042", "Al 0.016 1.942 -2.096", "Al -1.942 -0.016 -2.096", "Al 1.971 -0.018 -2.087", "Al 0.018 -1.971 -2.087", "Al -0.015 1.954 2.153", "Al -1.954 0.015 2.153", "Al 0.015 3.827 0.03", "Al -3.827 -0.015 0.03", "Al 3.883 -0.005 -0.019", "Al 0.005 -3.883 -0.019", "Al 1.942 -1.942 3.149", "Nb 0.021 -0.021 -4.206", "Nb 0.076 -0.076 4.291", "Al -1.917 3.835 -2.108", "Al -3.835 1.917 -2.108", "Al 1.957 3.84 -2.112", "Al -3.84 -1.957 -2.112"]}, "a vacancy on the Al site 2b": {"place in the crystal, Å": [-1.917, 1.917, 0.0], "nearest atoms, from there": ["Nb -1.949 1.949 0", "Nb 1.949 -1.949 0", "Nb 1.949 1.949 0", "Nb -1.949 -1.949 0", "Al 1.889 0 -2.078", "Al 0 -1.889 -2.078", "Al 0 1.889 2.078", "Al -1.889 0 2.078", "Al 0 1.889 -2.078", "Al -1.889 0 -2.078", "Al 0 -1.889 2.078", "Al 1.889 0 2.078", "Al 0 -3.799 0", "Al 0 3.799 0", "Al -3.799 0 0", "Al 3.799 0 0", "Nb 0 0 -4.272", "Nb 0 0 4.272"]}, "a vacancy on the Al site 4d": {"place in the crystal, Å": [0.0, 1.917, -2.145], "nearest atoms, from there": ["Al -1.804 -1.804 0", "Al -1.804 1.804 0", "Al 1.804 1.804 0", "Al 1.804 -1.804 0", "Al -1.85 0 2.086", "Al 0 1.85 -2.086", "Al 0 -1.85 -2.086", "Al 1.85 0 2.086", "Nb -1.962 0 -2.201", "Nb 0 -1.962 2.201", "Nb 0 1.962 2.201", "Nb 1.962 0 -2.201", "Al 0 -3.807 0.002", "Al 0 3.807 0.002", "Al -3.807 0 -0.002", "Al 3.807 0 -0.002", "Al 0 0 -4.284", "Al 0 0 4.284"]}, "a vacancy on the Nb site": {"place in the crystal, Å": [0.0, 0.0, 0.0], "nearest atoms, from there": ["Al -1.828 -1.828 0", "Al -1.828 1.828 0", "Al 1.828 -1.828 0", "Al 1.828 1.828 0", "Al 0 -1.933 -2.16", "Al 0 1.933 -2.16", "Al -1.933 0 -2.16", "Al -1.933 0 2.16", "Al 0 1.933 2.16", "Al 1.933 0 2.16", "Al 0 -1.933 2.16", "Al 1.933 0 -2.16", "Nb 0 -3.821 0", "Nb 0 3.821 0", "Nb -3.821 0 0", "Nb 3.821 0 0", "Al 0 0 -4.22", "Al 0 0 4.22"]}, "Al on the Nb site": {"place in the crystal, Å": [0.0, 0.0, 0.0], "nearest atoms, from there": ["Al 0 0 0", "Al -1.942 -1.942 0", "Al -1.942 1.942 0", "Al 1.942 -1.942 0", "Al 1.942 1.942 0", "Al 0 -1.961 -2.139", "Al 0 1.961 -2.139", "Al -1.961 0 -2.139", "Al -1.961 0 2.139", "Al 0 1.961 2.139", "Al 1.961 0 2.139", "Al 0 -1.961 2.139", "Al 1.961 0 -2.139", "Nb 0 -3.841 0", "Nb 0 3.841 0", "Nb -3.841 0 0", "Nb 3.841 0 0", "Al 0 0 -4.272", "Al 0 0 4.272"]}, "Nb on the Al site 2b": {"place in the crystal, Å": [-1.917, 1.917, 0.0], "nearest atoms, from there": ["Nb 0 0 0", "Nb -1.972 1.972 0", "Nb 1.972 -1.972 0", "Nb 1.972 1.972 0", "Nb -1.972 -1.972 0", "Al 1.952 0 -2.122", "Al 0 -1.952 -2.122", "Al 0 1.952 2.122", "Al -1.952 0 2.122", "Al 0 1.952 -2.122", "Al -1.952 0 -2.122", "Al 0 -1.952 2.122", "Al 1.952 0 2.122", "Al 0 -3.844 0", "Al 0 3.844 0", "Al -3.844 0 0", "Al 3.844 0 0", "Nb 0 0 -4.248", "Nb 0 0 4.248"]}, "Nb on the Al site 4d": {"place in the crystal, Å": [0.0, 1.917, -2.145], "nearest atoms, from there": ["Nb 0 0 0", "Al -1.959 -1.959 0", "Al -1.959 1.959 0", "Al 1.959 1.959 0", "Al 1.959 -1.959 0", "Nb -1.911 0 -2.119", "Nb 0 -1.911 2.119", "Nb 0 1.911 2.119", "Nb 1.911 0 -2.119", "Al -1.934 0 2.133", "Al 0 1.934 -2.133", "Al 0 -1.934 -2.133", "Al 1.934 0 2.133", "Al 0 -3.845 -0.03", "Al 0 3.845 -0.03", "Al -3.845 0 0.03", "Al 3.845 0 0.03", "Al 0 0 -4.317", "Al 0 0 4.317", "Al -3.843 1.93 -2.139", "Al -1.93 -3.843 2.139", "Al 3.843 1.93 -2.139", "Al -1.93 3.843 2.139", "Al -3.843 -1.93 -2.139", "Al 1.93 -3.843 2.139", "Al 3.843 -1.93 -2.139", "Al 1.93 3.843 2.139"]}}, "run_times": ["r²SCAN relaxation of the perfect crystal (4 atoms): 12 s on 8 vCPUs (AMD EPYC).", "r²SCAN relaxations from several starts, without symmetry, in the DFT code, 10 runs (63 to 65 atoms): 162 to 615 s each on 16 vCPUs (AMD EPYC, Intel Xeon).", "r²SCAN search for lower electronic states in the DFT code, 8 runs (63 to 65 atoms): 122 to 784 s each on 16 vCPUs (AMD EPYC, AMD EPYC 9755).", "PBEsol stresses of the perfect crystal, for its volume, in the DFT code (4 atoms): 12 s on 8 vCPUs (AMD EPYC).", "PBEsol search for lower electronic states in the DFT code, 8 runs (63 to 65 atoms): 50 to 147 s each on 16 vCPUs (AMD EPYC).", "RPBE stresses of the perfect crystal, for its volume, in the DFT code (4 atoms): 12 s on 8 vCPUs (AMD EPYC).", "RPBE search for lower electronic states in the DFT code, 8 runs (63 to 65 atoms): 56 to 160 s each on 16 vCPUs (AMD EPYC).", "r²SCAN relaxation, 8 runs (255 to 257 atoms): 81 to 459 s each on 16 vCPUs (AMD EPYC).", "r²SCAN residual resistivity in the DFT code, 30 runs (63 to 257 atoms): 13 to 68 s each on one H100.", "r²SCAN single point on the perfect supercell in the DFT code, 2 runs (64 to 256 atoms): 6 to 126 s each on 16 vCPUs (AMD EPYC, Intel Xeon).", "r²SCAN single point on the perfect supercell in the DFT code (256 atoms): 10 s on one H100.", "PBEsol residual resistivity in the DFT code, 16 runs (255 to 257 atoms): 23 to 54 s each on one H100.", "PBEsol single point on the perfect supercell in the DFT code (256 atoms): 89 s on 16 vCPUs (Intel Xeon).", "PBEsol single point on the perfect supercell in the DFT code (256 atoms): 9 s on one H100.", "RPBE residual resistivity in the DFT code, 16 runs (255 to 257 atoms): 24 to 71 s each on one H100.", "RPBE single point on the perfect supercell in the DFT code (256 atoms): 59 s on 16 vCPUs (AMD EPYC).", "RPBE single point on the perfect supercell in the DFT code (256 atoms): 26 s on one H100.", "LAK stresses of the perfect crystal, for its volume, in the DFT code (4 atoms): 38 s on 8 vCPUs (Intel Xeon).", "LAK residual resistivity in the DFT code, 16 runs (255 to 257 atoms): 35 to 82 s each on one H100.", "r²SCAN stresses of the perfect crystal, for its volume, in the DFT code (4 atoms): 24 s on 8 vCPUs (AMD EPYC).", "r²SCAN relaxation, in which at least one calculation stopped for want of memory, 2 runs: 525 to 650 s each on 16 vCPUs (AMD EPYC).", "r²SCAN relaxation (257 atoms): 27 s on one H200.", "r²SCAN relaxation (257 atoms): 39 s on one H100.", "r²SCAN residual resistivity in the DFT code, 3 runs (255 atoms): 402 to 793 s each on 16 vCPUs (AMD EPYC)."]}